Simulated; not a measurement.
{"formula": "SnGeF6", "space_group": "Fm-3m", "property": "effective masses", "method": {"name": "r²SCAN without spin–orbit coupling or phonons, as the bare bands' conductivity masses, averaged over each edge's carriers at 300 K", "program": "The DFT code and BoltzTraP2 26.3.1", "known_error": "In our tests against HSE06 with spin–orbit coupling, r²SCAN's mean masses were 8% off for the electrons of 12 semiconductors and 13% off for the holes of nine, which were mostly too light."}, "notes": ["The distance to the next band is the least at one k-point, among the states within 0.1 eV of the edge.", "Spin–orbit coupling on its heavy atoms can change the masses markedly.", "The remaining notes are on the crystal's structure and ground state.", "The gap of a halide in r²SCAN is typically 25 to 35% too narrow, by our tests."], "structure": {"cell": {"a": 8.378}, "sites": [["Sn", "4a", 0, 0, 0], ["Ge", "4b", 0.5, 0.5, 0.5], ["F", "24e", 0.2845, 0, 0]], "relaxed_in": "r²SCAN", "starting_structure": "a calculated one, made by putting other elements into a structure from the Materials Project or the Crystallography Open Database and relaxing it with the learned potential PET-OMat"}, "values": {"electron_mass_mₑ": 0.54, "electron_density_of_states_mass_mₑ": 1.4, "effective_density_of_conduction_states_at_300_K_per_cm3": 4e+19, "conduction_bottom_at": "L", "distance_to_the_next_conduction_band_eV": 2.32, "hole_mass_mₑ": 1.5, "hole_density_of_states_mass_mₑ": 8.6, "effective_density_of_valence_states_at_300_K_per_cm3": 6.4e+20, "valence_top_at": "X", "distance_to_the_next_valence_band_eV": 2.28}, "ground_state": {"method": "r²SCAN", "program": "dft", "energy_above_hull_meV_per_atom": 51, "magnetic_order": "none"}, "notes_on_the_results": {"notes": ["The remaining notes are on the crystal's structure and ground state.", "The crystal lies 51 meV per atom above another structure of this formula, one from Alexandria in space group C2/c."]}, "run_times": {"this_property": ["r²SCAN single point with band energies, 4 runs (8 atoms, 4×4×4 k-mesh): from 6 s (bands at 20 k-points) to 10 s (bands at 109 k-points) on 4 vCPUs (AMD EPYC), summing to 30 s.", "r²SCAN single point with band energies, 3 runs (8 atoms, 4×4×4 k-mesh): from 6 s (bands at 250 k-points) to 22 s (bands at 320 k-points) on 16 vCPUs, summing to 35 s.", "BoltzTraP2, band interpolation and Boltzmann transport (8 atoms, 2 bands, 377 irreducible k-points): 11 s on 4 vCPUs (Intel Xeon).", "Together these used 12 vCPU-minutes."]}}